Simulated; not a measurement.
{"formula": "Eu2Tl3In", "space_group": "P3m1", "property": "Bader charges", "method": {"name": "r²SCAN, with Bader's analysis of the density", "program": "our DFT code", "known_error": "In our tests on over 100 crystals, our DFT code's and VASP's mean charges of an element differed by 0.01 e in the median, and by about 0.3 e at most, in perchlorates, where our DFT code's match a calculation with all the electrons."}, "notes": ["Sites are numbered by element in the order of the structure's list, and are given only where an element's atoms differ by 0.05 e or more.", "A Bader charge is not an oxidation state: in a salt it's usually smaller, and in an alloy it also counts how the atoms share the space.", "Our own script averages the atoms' charges, and gives any maximum of the density on a bond between two like atoms of a non-metal or metalloid to those atoms.", "Electrons between the atoms, as in an electride, count as an atom's unless the density has a maximum there.", "The values leave out spin–orbit coupling.", "The remaining notes are on the crystal's structure and ground state.", "r²SCAN puts Eu's filled 4f levels too high, which narrows the gap of a compound of divalent Eu or closes it, and its volume can be 5% too small.", "r²SCAN can choose the wrong magnetic order in a metal."], "structure": {"cell": {"a": 5.053, "c": 8.018}, "sites": [["Eu", "1a", 0, 0, 0], ["Eu", "1a", 0, 0, 0.4994], ["Tl", "1b", "1/3", "2/3", 0.2021], ["Tl", "1b", "1/3", "2/3", 0.7951], ["Tl", "1c", "2/3", "1/3", 0.305], ["In", "1c", "2/3", "1/3", 0.7072]], "relaxed_in": "r²SCAN", "starting_structure": "a calculated one from the Open Quantum Materials Database"}, "values": {"mean_charges_e": {"Eu": 1.23, "Tl": -0.69, "In": -0.39}, "charges_of_unlike_sites_e": {"Tl1": -0.63, "Tl2": -0.79, "Tl3": -0.66}, "mean_basin_volumes_Å3": {"Eu": 23.1, "Tl": 33.4, "In": 30.9}}, "ground_state": {"method": "r²SCAN", "program": "our DFT code", "energy_above_hull_meV_per_atom": 4, "magnetic_order": "antiferromagnetic"}, "notes_on_the_results": {"notes": ["The remaining notes are on the crystal's structure and ground state.", "Spin–orbit coupling takes the ground state's density of states at the Fermi level from 0.21 to 0.25 per eV per atom."]}, "run_times": {"this_property": ["Our DFT code, r²SCAN single point with Bader charges (24 atoms, 216 k-points, spin-polarised): 9.8 min on 16 vCPUs (Intel Xeon)."]}}